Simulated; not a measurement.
{"formula": "Na2LuMoO4(PO4)", "space_group": "Ibca", "property": "point defect", "of": {"defect": "Na on Lu's site"}, "method": {"name": "HSE06 supercell at one k-point, with the atoms held where r²SCAN left them after a search in PBEsol, and corrected for its size", "program": "VASP 6.6.1, with our DFT code for the band gap and the permittivities, and pydefect 0.10.1 for the correction", "known_error": "This sort of defect wasn't checked systematically, but donors' levels deeper than 0.1 eV were 0.3 eV from measured ones on average, and anion vacancies' 0.5 eV; it binds localised holes less deeply than our study in r²SCAN, by up to 2 eV in the widest gaps."}, "notes": ["Charges from +2 to −2 were calculated, in a supercell of 104 atoms whose images lie 11.3 Å apart. There, at one mean-value k-point, away from Γ, VASP relaxed 17 defect structures with PBEsol, and then, with r²SCAN, the best at each charge that the defect held. A relaxation stops, often at its first step in the second functional, once it is predicted to gain under 4 meV more in the first or 8 meV in the second, and that gain is counted. One that runs out of steps may have up to 50 meV left. The size correction (after Kumagai and Oba) uses a static permittivity of 6 to 26 by axis.", "Only the nearest neighbours are listed, so longer bonds may be left out.", "In such a compound of Mo, HSE06's gap may be too wide as well as too narrow, and the levels' depths err with it.", "The remaining notes are on the crystal's structure and ground state.", "In a wide-gap oxide of Ti, V, Nb, Ta, Mo or W, the gap in r²SCAN is typically 0 to 15% below the measured edge of absorption, by our tests."], "structure": {"cell": {"a": 6.772, "b": 11.962, "c": 17.936}, "sites": [["Na", "16f", 0.0077, 0.0588, 0.1536], ["Lu", "8d", 0.25, 0.3207, 0], ["Mo", "8e", 0, 0.25, 0.3239], ["P", "8d", 0.25, 0.0676, 0], ["O", "16f", 0.0387, 0.1296, 0.7701], ["O", "16f", 0.0728, 0.1482, 0.0069], ["O", "16f", 0.214, 0.2278, 0.3802], ["O", "16f", 0.2402, 0.009, 0.5684]], "relaxed_in": "r²SCAN", "starting_structure": "a calculated one from the Materials Project"}, "values": {"host_band_gap_eV": 5.71, "stable_charges": [0, -1, -2], "further_charges_may_be_stable": true, "transition_levels": [{"charges": "0/-1", "above_valence_band_eV": null, "below_conduction_band_eV": null}, {"charges": "-1/-2", "above_valence_band_eV": 1.28, "below_conduction_band_eV": 4.43}]}, "ground_state": {"method": "r²SCAN", "program": "our DFT code", "energy_above_hull_meV_per_atom": 19, "magnetic_order": "none"}, "notes_on_the_results": {"notes": ["VASP then ran HSE06 on two of the defect's structures and on the perfect cell, with the atoms held. Those are the states that were stable in r²SCAN or might become so, and the hybrid hasn't tested any other charge. The valence-band top is the perfect cell's highest level, moved by r²SCAN's step from its k-point to the true top, and the gap of 5.7 eV is HSE06's by our DFT code.", "As the Fermi level rises through the gap, the defect's charge goes from 0 to −1, then −2. (0/−1) isn't settled: at a charge of 0, a further hole may well be held like the one before it, but this method can't show by how much. (−1/−2) lies 1.28 eV above the valence-band top and 4.43 eV below the conduction-band bottom. It isn't known whether the defect can turn positive.", "Counting from the valence-band top, the study from r²SCAN's energies, in the same gap, has (0/−1) not settled; (−1/−2) at 2.33 eV. That study's energy at a charge of −1 isn't plain r²SCAN's, whose self-interaction tends to spread a carrier. The trapped hole's energy is taken from its orbital, as calculated in the same structure without that carrier.", "At a charge of −2, it has 8 O at 2.27 to 2.52 Å, where Lu had 8 O at 2.22 to 2.39 Å, and 2 Na atoms have moved 0.7 Å towards the defect's site. At a charge of −1, with one unpaired electron and 87% of the atoms' spin on two O, it has 8 O at 2.28 to 2.56 Å, where Lu had 8 O at 2.22 to 2.39 Å, and 2 Na atoms have moved 0.8 Å off their sites.", "With self-interaction taken out, the study in r²SCAN traps a hole 2.33 eV from the valence-band top, at a charge of −1. Methods can differ by half an eV or more on such a carrier, even on one structure."]}, "run_times": {"this_property": ["Our DFT code, r²SCAN single point (52 atoms, 16 k-points): 37 s on 4 vCPUs (Intel Xeon).", "Our DFT code, HSE06 single point with band energies (52 atoms, 16 k-points, bands at 2 k-points): 4.6 min on 32 vCPUs (Intel Xeon).", "Our DFT code, r²SCAN single point with band energies (52 atoms, 45 k-points, bands at 4 k-points): 22 s on 16 vCPUs (Intel Xeon).", "Our DFT code, r²SCAN DFPT Γ-point phonons, permittivity and Born charges with their ground state (52 atoms, 16 k-points, further k-points of its own for the field's response): 9.2 min on 16 vCPUs (Intel Xeon).", "pydefect, finite-size charge corrections, 28 runs: 2 to 5 s each on 4 vCPUs, summing to 86 s.", "Its runs, timed or not, include those on the perfect crystal, and the semilocal search for the defect's structures."]}}